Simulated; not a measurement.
{"formula": "SrCuO2(O2)", "space_group": "P-1", "property": "surface energy and band edges", "of": {"face": "(0 1 1)", "termination": "O, with SrO at 0.15 Å beneath it as cut"}, "method": {"name": "r²SCAN on a slab, with HSE06 for the band edges that are marked so", "program": "dft", "known_error": "Magnets with a gap are untested, and on ten faces of other crystals ionisation energies were on average 0.8 eV too low in r²SCAN and 0.4 eV off in HSE06, and up to 1.7 and 1.1 too low."}, "notes": ["The slab was started in the crystal's magnetic order, and no other was tried at the face.", "The band edges are the crystal's own, and leave out the face's states in the gap.", "The cut breaks 17.8 Sr–O (2.65 to 2.91 Å) bonds per nm², for the two new faces together.", "The slab's atoms weren't shaken in DFT, so any distortion that orders the orbitals at the face may have been missed. In our tests with a U on six faces whose ions have a choice of orbitals, shaking lowered two surface energies, by 12 and 23%.", "The slab is bare and stoichiometric. A learned potential (PET-OMat) chose its cut and starting positions, from which r²SCAN relaxed it, with its middle held. A reconstruction may have been missed.", "The remaining notes are on the crystal's structure and ground state.", "r²SCAN can choose the wrong magnetic order, or give one to a crystal that really has none."], "caution": "Some of these results are doubtful; see the notes after them.", "structure": {"cell": {"a": 4.476, "b": 5.661, "c": 6.469, "alpha": 76.23, "beta": 87.42, "gamma": 86}, "sites": [["Sr", "2i", 0.217, 0.0728, 0.2131], ["Cu", "2i", 0.1937, 0.3979, 0.655], ["O", "2i", 0.0692, 0.707, 0.5089], ["O", "2i", 0.269, 0.1007, 0.8158], ["O", "2i", 0.2882, 0.5942, 0.1216], ["O", "2i", 0.4896, 0.5389, 0.7782]], "relaxed_in": "r²SCAN", "starting_structure": "a calculated one from the Alexandria database", "slab": {"atoms": 60, "thickness_A": 23.6, "surface_cell": {"a": 4.48, "b": 7.51, "gamma": 89.2}}}, "values": {"surface_energy_J_per_m2": 0.38, "ionisation_energy_eV": 5.48, "electron_affinity_eV": 4.47, "ionisation_energy_hse06_eV": 6.65, "electron_affinity_hse06_eV": 3.89, "gap_at_face_eV": 0.9, "filled_surface_states_above_valence_top_eV": 0.1, "tensile_surface_stress_averaged_over_directions_N_per_m": 0.0, "outer_atoms_move_out_from_slab_middle_A": {"O": 0.34}}, "ground_state": {"method": "r²SCAN", "program": "dft", "energy_above_hull_meV_per_atom": 91, "magnetic_order": "antiferromagnetic"}, "notes_on_the_results": {"notes": ["Those differ slightly, which adds to the error of any difference between the runs, and can by itself fail a check.", "Relaxing moves O atoms by up to 1.6 Å, so the values are of a face that has rearranged, and may no longer end as it was cut.", "The remaining notes are on the crystal's structure and ground state.", "Against the structure on which the magnetic orders were first compared, the lowest one's relaxation strains the crystal by up to 3.5% and shifts atoms by up to 0.12 Å.", "Where a spin is spread over several atoms, as here, the gap in r²SCAN was typically about half of HSE06's in our tests."]}, "run_times": {"this_property": ["The learned potential PET-OMat, first guess at the structure, which DFT may not use (12 atoms): 12 s on 4 vCPUs (Intel Xeon).", "The learned potential PET-OMat, screening and relaxations of candidate slabs, 3 runs (at most 96 atoms): from 78 s (1 face) to 5.7 min (15 faces) on 16 vCPUs, summing to 8.3 min.", "r²SCAN relaxation in a fixed cell, 5 runs (spin-polarised, cell with vacuum): from 32 s (24 atoms, 12 k-points, 6 steps) to 2.1 min (60 atoms, 16 k-points, 4 steps) on 16 vCPUs (AMD EPYC), summing to 6.3 min.", "r²SCAN single point, 11 runs (spin-polarised): from 14 s (24 atoms, 9 k-points, cell with vacuum) to 1.9 min (60 atoms, 25 k-points, cell with vacuum) on 16 vCPUs, summing to 8.2 min.", "r²SCAN single point (12 atoms, 80 k-points, spin-polarised): 31 s on 4 vCPUs (AMD EPYC).", "r²SCAN single point with band energies, 3 runs (spin-polarised, cell with vacuum): from 95 s (36 atoms, 20 k-points, bands at 46 k-points) to 3.5 min (60 atoms, 28 k-points, bands at 35 k-points) on 16 vCPUs (AMD EPYC), summing to 8.4 min.", "r²SCAN single point with band energies (12 atoms, 48 k-points, bands at 1 k-point, spin-polarised): 23 s on 4 vCPUs (AMD EPYC).", "HSE06 single point with band energies (12 atoms, 48 k-points, bands at 3 k-points, spin-polarised): 47 s on 16 vCPUs (AMD EPYC).", "HSE06 single point, 3 runs (spin-polarised, cell with vacuum): from 81 s (24 atoms, 9 k-points) to 3.0 min (36 atoms, 12 k-points) on 16 vCPUs (AMD EPYC), summing to 6.9 min.", "r²SCAN relaxation in a fixed cell (36 atoms, 9 k-points, spin-polarised, cell with vacuum, 9 steps): 7.7 min on 16 vCPUs (AMD EPYC).", "Together these used 13 vCPU-hours.", "These runs were for 3 cuts of its faces together."]}}